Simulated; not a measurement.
{"formula": "BaMo3O10", "space_group": "P2_1/c", "property": "band gap under pressure", "method": {"name": "r²SCAN, from cells of slightly less and more volume with the shape and atoms relaxed, at 0 K", "program": "dft", "known_error": "In our tests of r²SCAN on nine mostly stiff crystals without moments, the gap's dE/d ln V was on average 1.0 eV from the measured one and its dE/dP 7 meV per GPa, though a soft crystal's error per GPa can be many times that."}, "notes": ["The remaining notes are on the crystal's structure and ground state.", "The gap in r²SCAN is typically 20 to 30% too narrow, by our tests."], "caution": "Some of these results are doubtful; see the notes after them.", "values": {"gap_slope_with_pressure_meV_per_GPa": -5.9, "gap_slope_with_log_volume_eV": 0.25, "least_direct_gap_slope_with_log_volume_eV": -0.21, "hydrostatic_bulk_modulus_GPa": 42.8}, "structure": {"cell": {"a": 7.063, "b": 7.571, "c": 15.136, "beta": 106.34}, "sites": [["Ba", "4e", 0.1779, 0.1276, 0.3165], ["Mo", "4e", 0.2817, 0.1371, 0.6002], ["Mo", "4e", 0.3296, 0.6474, 0.6348], ["Mo", "4e", 0.3479, 0.6276, 0.4148], ["O", "4e", 0.1068, 0.1468, 0.6607], ["O", "4e", 0.111, 0.6113, 0.6617], ["O", "4e", 0.1464, 0.1297, 0.4877], ["O", "4e", 0.189, 0.6153, 0.3066], ["O", "4e", 0.1961, 0.636, 0.4909], ["O", "4e", 0.3439, 0.6127, 0.1195], ["O", "4e", 0.3663, 0.1205, 0.1149], ["O", "4e", 0.4318, 0.1128, 0.929], ["O", "4e", 0.4332, 0.6394, 0.9157], ["O", "4e", 0.4953, 0.135, 0.7577]], "relaxed_in": "r²SCAN", "starting_structure": "a calculated one from the Materials Project"}, "ground_state": {"method": "r²SCAN", "program": "dft", "energy_above_hull_meV_per_atom": 6, "band_gap_eV": 2.75, "magnetic_order": "none"}, "notes_on_the_results": {"notes": ["With 2% less and more volume (steps of 0.02 in ln V), and the shape and atoms relaxed, the pressure changes by +0.92 and −0.79 GPa, which is a bulk modulus of 42.8 GPa. Each 1% of volume changes a by 0.60%, b by 0.04% and c by 0.30%, and the angles too.", "The r²SCAN gap changes by −8 meV when squeezed and by +2 meV when stretched, so dE/d ln V is 0.25 eV and dE/dP is −5.9 meV per GPa. The two sides differ, so that slope is rough.", "The least direct gap changes by +4 meV when squeezed and by −5 meV when stretched, so its dE/d ln V is −0.21 eV and its dE/dP is 5.0 meV per GPa.", "A slope of under 1 eV in the volume is within the method's error, so even its sign is unsure.", "The remaining notes are on the crystal's structure and ground state.", "The crystal's relaxation began in space group P2_1 with 56 atoms in the primitive cell, and ended within 0.03 Å of the higher symmetry of space group P2_1/c."]}, "run_times": {"this_property": ["r²SCAN relaxation in a fixed cell, 7 runs (56 atoms, 48 k-points): from 47 s (1 step) to 4.8 min (9 steps) on 16 vCPUs (AMD EPYC), summing to 19 min.", "r²SCAN single point with band energies, 3 runs (56 atoms, 18 k-points): from 23 s (bands at 22 k-points) to 48 s (bands at 36 k-points) on 16 vCPUs (AMD EPYC), summing to 1.9 min.", "Together these used 5.7 vCPU-hours."]}}